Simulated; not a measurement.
{"formula": "Ag3Sn", "space_group": "I4/mmm", "property": "Bader charges", "method": {"name": "r²SCAN, with Bader's analysis of the density", "program": "our DFT code", "known_error": "In our tests on over 100 crystals, our DFT code's and VASP's mean charges of an element differed by 0.01 e in the median, and by about 0.3 e at most, in perchlorates, where our DFT code's match a calculation with all the electrons."}, "notes": ["A Bader charge is not an oxidation state: in a salt it's usually smaller, and in an alloy it also counts how the atoms share the space.", "Our own script averages the atoms' charges, and gives any maximum of the density on a bond between two like atoms of a non-metal or metalloid to those atoms.", "Electrons between the atoms, as in an electride, count as an atom's unless the density has a maximum there.", "The values leave out spin–orbit coupling.", "The remaining notes are on the crystal's structure and ground state.", "r²SCAN puts grey tin, the reference for Sn, about 0.1 eV per atom too far below white tin, the metal (against the real difference in Mehl et al., arXiv:2010.07168). So a metal's formation energy can be about 0.1 eV too high for each Sn atom, as our fit to measured intermetallics also finds, with a wide scatter. That changes its energy above the hull only where elemental Sn is a competing phase."], "caution": "The crystal's structure or ground state is in some doubt; see the notes after the results.", "structure": {"cell": {"a": 4.24, "c": 8.396}, "sites": [["Ag", "2a", 0, 0, 0], ["Ag", "4d", 0, 0.5, 0.25], ["Sn", "2b", 0, 0, 0.5]], "relaxed_in": "r²SCAN", "starting_structure": "a calculated one from the Alexandria database"}, "values": {"mean_charges_e": {"Ag": -0.08, "Sn": 0.24}, "mean_basin_volumes_Å3": {"Ag": 18.2, "Sn": 20.8}}, "ground_state": {"method": "r²SCAN", "program": "our DFT code", "energy_above_hull_meV_per_atom": 42, "magnetic_order": "none"}, "notes_on_the_results": {"notes": ["The remaining notes are on the crystal's structure and ground state.", "Another structure of this formula, one built by analogy in space group Cmcm, lies 23 meV per atom below the crystal.", "Another structure of this formula, a measured one (COD 9011118) in space group Pmmn, lies 21 meV per atom below the crystal."]}, "run_times": {"this_property": ["Our DFT code, r²SCAN single point with Bader charges (4 atoms, 3,200 k-points): 18 s on 4 vCPUs (AMD EPYC)."]}}